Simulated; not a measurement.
{"formula": "Hf2PdAl", "space_group": "P4/nmm", "property": "orbital make-up of the electronic states", "method": {"name": "r²SCAN, with Löwdin's projections of the states", "program": "our DFT code", "known_error": "In our tests on 61 crystals, our DFT code and VASP agreed within 0.05 eV on a centre and 1 point on a share nine times in ten, but another choice of orbitals often changes a share by 10 to 60% of itself, and typically moves a centre by 0.1 eV, or by 0.3 for an early metal's d and 0.7 for a metal's p."}, "notes": ["Our DFT code projects the states on free atoms' orbitals, made orthogonal by Löwdin's method, and our own script averages over energy, so counts and shares are approximate.", "A shell's centre is the mean energy of the middle 80% of its filled states, over all its element's atoms, and its marks are the means around their 10% and 90% points. Its count includes its share of the bonds, so a formally empty shell has one too.", "Energies are from the Fermi level, and states are counted down to −12 eV, or −17 for Hf 5d and Al 3p. A shell may have gaps between its marks, so its centre is a mean and needn't be a level. Weight in a distant band can pull a mark far out, and the centre too.", "Densities of states are of both spins, and are converged to about 5%, except beside narrow peaks and in dips. Those at the Fermi level are averaged over about 0.1 eV, so beside a steep edge they take in its tail.", "The rest of the states lies in shells that aren't named, such as most elements' outer s, or in no orbital, as between the atoms. Most metals' empty p shells aren't projected on, so their neighbours' counts and shares take in part of that weight.", "These states are calculated without spin–orbit coupling, which would split Hf 5d."], "values": {"filled_shells": {"Hf 5d": {"electrons_per_atom": 3.0, "centre_eV": -1.89, "lower_mark_eV": -4.8, "upper_mark_eV": -0.4}, "Pd 4d": {"electrons_per_atom": 9.2, "centre_eV": -3.85, "lower_mark_eV": -5.2, "upper_mark_eV": -2.0}, "Al 3p": {"electrons_per_atom": 2.4, "centre_eV": -2.79, "lower_mark_eV": -5.5, "upper_mark_eV": -0.6}}, "states_at_the_fermi_level_per_eV_per_atom": 0.57, "mean_states_per_eV_per_atom_in_ranges_from_the_fermi_level": {"−1.5 to 0 eV": 0.83, "−0.3 to 0 eV": 0.61, "0 to 0.3 eV": 0.58, "0 to 1.5 eV": 0.56}, "shares_at_the_fermi_level_percent": {"Hf 5d": 64, "Al 3p": 16, "Pd 4d": 13, "the rest": 7}, "states_at_the_fermi_level_per_eV_per_atom_of_its_element": {"Hf 5d": 0.74, "Pd 4d": 0.29, "Al 3p": 0.36}}, "structure": {"origin_choice": 2, "cell": {"a": 4.331, "c": 7.861}, "sites": [["Hf", "2a", 0.75, 0.25, 0], ["Hf", "2c", 0.25, 0.25, 0.2851], ["Pd", "2b", 0.75, 0.25, 0.5], ["Al", "2c", 0.25, 0.25, 0.7219]], "relaxed_in": "r²SCAN", "starting_structure": "a calculated one from the Alexandria database"}, "ground_state": {"method": "r²SCAN", "program": "our DFT code", "energy_above_hull_meV_per_atom": 77, "magnetic_order": "none"}, "notes_on_the_results": {"notes": ["Within 1.5 eV of the Fermi level the density of states, per eV and atom and averaged over about 0.1 eV, is highest (1.31) at −0.75 eV. It stays above half of that from −1.38 to −0.43 eV. Within 1.5 eV of the Fermi level it is lowest (0.34) at +1.25 eV."]}, "run_times": {"this_property": ["Our DFT code, r²SCAN single point with density of states (8 atoms, 320 k-points, 2,025-point k-mesh for the density of states): 19 s on 16 vCPUs (AMD EPYC)."]}}